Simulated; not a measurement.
{"formula": "MnCuP", "space_group": "Pnma", "property": "magnetocrystalline anisotropy and orbital moments", "method": {"name": "r²SCAN with spin–orbit coupling, in the projected form, by second variation, summed by tetrahedra, without the spins' canting", "program": "dft", "known_error": "On 20 ferromagnetic metals in our tests, given their measured structures and orders, it had the measured easy direction for 16 and the anisotropy constant within a factor of two for 10, but another order can reverse its sign. r²SCAN has no unique form for spins that can tilt. On 60 random magnets with small cells, in the DFT code but with smearing, older PAW data and coarser k-meshes, the spin–orbit part in its multicollinear form, which we trust less, differed from the projected form's by a median of 21%, and had the other sign for 6."}, "notes": ["The anisotropy is for 0 K, and includes the dipolar energy. We haven't tested the orbital moments against measurements.", "The remaining notes are on the crystal's structure and ground state.", "r²SCAN can give a metal moments that are too large, or that the real one lacks, and can choose the wrong order.", "r²SCAN's large moments on Mn made several metals' volumes over 5% too large in our tests."], "caution": "The crystal's structure or ground state is in some doubt; see the notes after the results.", "values": {"anisotropy_constant_MJ_per_m3": 0.25, "anisotropy_energy_meV_per_magnetic_atom": 0.063, "easy_axis": "b", "hard_axis": "c", "direction_is_clear_of_the_k_point_error": true, "orbital_moments_μB": {"spins along b": {"Mn": 0.004}, "spins along a": {"Mn": 0.005}}}, "structure": {"cell": {"a": 6.244, "b": 3.691, "c": 7.007}, "sites": [["Mn", "4c", 0.0376, 0.25, 0.1705], ["Cu", "4c", 0.1268, 0.25, 0.5608], ["P", "4c", 0.246, 0.25, 0.8754]], "relaxed_in": "r²SCAN", "starting_structure": "a calculated one from the Materials Project"}, "ground_state": {"method": "r²SCAN", "program": "dft", "energy_above_hull_meV_per_atom": 7, "magnetic_order": "antiferromagnetic"}, "notes_on_the_results": {"notes": ["In the calculated order, spins are opposed in all of the Mn–Mn pairs at 3.05 Å and in all at 3.32 Å. The real crystal's pattern can be another.", "Spin–orbit coupling is added to the collinear state by second variation. In r²SCAN the spin moments within atomic spheres are Mn ±3.82 μB.", "The easiest direction is b. Spins along a cost 0.063 meV per magnetic atom more, and along c, the hardest, 0.143. The barrier between the first two is K = 0.249 MJ/m³, to within about 0.017 from the k-points and how they are summed.", "In meV per magnetic atom, the energy along a less that along b is made of +0.010 from spin–orbit coupling in second variation with smearing, +0.001 from removing the smearing and +0.052 from the dipolar fields between the atoms (without a sample's shape). Half the change in each element's spin–orbit energy is Mn +0.001, Cu +0.013, P −0.005. That splits what two elements cause together equally between them, and would add up to the first part if second order were exact.", "Orbital moments are means over a site's atoms, projected on orthogonalised (Löwdin) atomic orbitals, in second variation, and positive where parallel to the atom's spin.", "The dipolar part is summed over the spin density of the run without spin–orbit coupling. It leaves out each atom's field on itself, taking an atom to be all the points that lie nearest to it. With touching spheres as the atoms, it would be +0.051 meV per magnetic atom, in place of +0.052.", "In its projected form, r²SCAN sees the spin density only along the direction that is being tested, so a tilt of the spins away from that direction has no exchange field. Symmetry lets the spins cant when they lie along some of these directions. The projected form leaves out the energy of that canting, which can exceed the whole anisotropy, and reverse its sign.", "The finest k-mesh has 2,000 points. The directions' energies are summed on it by tetrahedra, which have no smearing but converge more slowly with the k-mesh. The density, the spin and orbital moments and the elements' shares have a Gaussian smearing of 0.1 eV. The PAW data and the cutoff, of 528 eV, are the defaults of the DFT code.", "The remaining notes are on the crystal's structure and ground state.", "The ground state's bands, in r²SCAN, touch or overlap only slightly, and that functional can close a real gap."]}, "run_times": {"this_property": ["r²SCAN single point (12 atoms, 250 k-points, spin-polarised): 63 s on 4 vCPUs (Intel Xeon).", "NumPy and SciPy, dipolar sum over the spin density: 11 s on 4 vCPUs (Intel Xeon).", "r²SCAN single point with force-theorem magnetic anisotropy, continued from the converged state (12 atoms, 250 k-points, 2,000-point k-mesh for the non-self-consistent bands, spin-polarised): 11 min on 4 vCPUs (Intel Xeon).", "Together these used 51 vCPU-minutes."]}}